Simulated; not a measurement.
{"formula": "Ir6In5B2", "space_group": "P-62m", "property": "Mössbauer parameters", "of": {"nucleus": "193Ir"}, "method": {"name": "r²SCAN", "program": "dft", "known_error": "These runs use's own PAW data, which differ from the ground state's."}, "notes": ["Spin–orbit coupling is left out, which can move the gradients at and beside Ir and In. In our tests it moved some heavy elements' by next to nothing, and Bi's in Bi₂Se₃ by over half."], "structure": {"cell": {"a": 6.658, "c": 5.613}, "sites": [["Ir", "6i", 0.2512, 0, 0.2432], ["In", "2c", "1/3", "2/3", 0], ["In", "3g", 0.5931, 0, 0.5], ["B", "1a", 0, 0, 0], ["B", "1b", 0, 0, 0.5]], "relaxed_in": "r²SCAN", "starting_structure": "a calculated one, made by putting other elements into a structure from the Materials Project or the Crystallography Open Database and relaxing it with the learned potential PET-OMat"}, "values": {"sites": {"Ir": {"isomer_shift_mm_per_s": -0.43, "quadrupole_splitting_mm_per_s": -4.73, "Vzz_1e21_V_per_m2": -28.0, "asymmetry": 0.77, "Vzz_axis": "at 46° to its shortest bond (to B)"}}}, "ground_state": {"method": "r²SCAN", "program": "dft", "energy_above_hull_meV_per_atom": 26, "magnetic_order": "none"}, "notes_on_the_results": {"notes": ["The parameters are for atoms at rest. Velocities are for the γ ray of 73 keV. The splitting has the sign of eQVzz, for the ground level's tabulated quadrupole moment Q of +751 mb (Stone, IAEA, INDC(NDS)-0833, 2021).", "By Löwdin's projections in the DFT code, Ir's d orbitals hold 8.05 electrons, and dxy + dx²−y² − (dxz + dyz)/2 − dz² is +0.18, with z along the axis of Vzz. These counts move charge from anions to cations, so they compare only between sites with like neighbours, and to about 0.03 electron. A positive imbalance makes Vzz more positive, but uneven p orbitals, which aren't counted, often outweigh it.", "The isomer shift is against Ir metal, from the density at the nucleus by a straight line that is fitted to the measured shifts of 7 sites. So few sites make the known error itself unsure, and five of them are complex ions, which we calculated in salts of our own choice."]}, "run_times": {"this_property": ["r²SCAN single point with electric field gradients (13 atoms, 1,200 k-points): 45 s on 4 vCPUs (Intel Xeon).", "r²SCAN single point with electric field gradients on a coarser k-mesh as a check (13 atoms, 576 k-points): 38 s on 4 vCPUs (Intel Xeon).", "r²SCAN single point (13 atoms, 576 k-points): 50 s on 4 vCPUs (AMD EPYC).", "Together these used 8.9 vCPU-minutes."]}}